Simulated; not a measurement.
{"formula": "La4O4Se3", "space_group": "Amm2", "property": "Seebeck coefficient against doping and temperature", "of": {"carriers": "electrons"}, "method": {"name": "Boltzmann equation at a constant relaxation time, on r²SCAN's bands with spin–orbit coupling", "program": "The DFT code and BoltzTraP2 26.3.1", "known_error": "In our only tests with gaps over 1 eV in r²SCAN, on three oxides and TiCoSb, whose gaps reach 2.2 eV, it fell short of all 14 measured coefficients, typically by a third. Our checks add no k-points between the lines that a note describes, so a value can occasionally be off by several times what they show, above all where many bands cross near an edge, as in a supercell."}, "notes": ["Each mass is that of one parabolic band with as many electrons and the same conductivity or Seebeck coefficient.", "While one sign of carrier conducts, the coefficient depends on how the relaxation time changes with energy, and not on its length. The second set of values has scattering in proportion to the density of states, which in doped crystals missed measurements by more, nearly always falling short, and sometimes had the wrong sign.", "Doping only moves the Fermi level in the static crystal's bands, which is crude at 10²¹ per cm³. Phonon drag and polarons are left out, and whether the crystal can be so doped or so heated isn't calculated.", "The remaining notes are on the crystal's structure and ground state.", "The gap in r²SCAN is typically 20 to 30% too narrow, by our tests."], "caution": "Some of these results are doubtful; see the notes after them.", "values": {"net_doping_per_cm3": [1e+18, 1e+19, 1e+20, 1e+21], "seebeck_coefficient_microvolt_per_K": {"300 K": [-476, -283, -129, -43], "600 K": [-597, -400, -218, -74], "900 K": [-659, -461, -269, -96]}, "seebeck_coefficient_with_scattering_by_density_of_states_microvolt_per_K": {"300 K": [-406, -214, -60, -27], "600 K": [-510, -314, -139, -66], "900 K": [-584, -387, -203, -92]}, "seebeck_coefficient_by_axis_microvolt_per_K": {"a": {"300 K": [-478, -285, -131, -44], "600 K": [-600, -404, -221, -76], "900 K": [-662, -464, -272, -97]}, "b": {"300 K": [-458, -264, -105, 1], "600 K": [-555, -358, -173, -9], "900 K": [-602, -405, -211, -24]}, "c": {"300 K": [-439, -245, -68, 51], "600 K": [-509, -311, -115, 77], "900 K": [-547, -349, -150, 60]}}, "conductivity_over_relaxation_time_1e18_per_ohm_m_s": {"300 K": [0.094, 0.93, 8.7, 69], "600 K": [0.084, 0.83, 8.0, 67], "900 K": [0.076, 0.76, 7.4, 64]}, "conductivity_over_relaxation_time_by_axis_1e18_per_ohm_m_s": {"a": {"300 K": [0.26, 2.6, 24, 200], "600 K": [0.24, 2.4, 23, 200], "900 K": [0.22, 2.2, 21, 190]}, "b": {"300 K": [0.013, 0.12, 1.0, 3.7], "600 K": [0.009, 0.089, 0.77, 3.2], "900 K": [0.0065, 0.065, 0.59, 2.7]}, "c": {"300 K": [0.009, 0.086, 0.58, 0.31], "600 K": [0.0049, 0.047, 0.35, 0.36], "900 K": [0.0028, 0.027, 0.22, 0.36]}}, "undoped_seebeck_coefficient_microvolt_per_K": {"900 K": -290}, "undoped_seebeck_coefficient_with_scattering_by_density_of_states_microvolt_per_K": {"900 K": -821}, "undoped_seebeck_coefficient_by_axis_microvolt_per_K": {"a": {"900 K": -307}, "b": {"900 K": 168}, "c": {"900 K": null}}, "undoped_conductivity_over_relaxation_time_1e18_per_ohm_m_s": {"900 K": 0.00035}, "undoped_conductivity_over_relaxation_time_by_axis_1e18_per_ohm_m_s": {"a": {"900 K": 0.001}, "b": {"900 K": 4e-05}, "c": {"900 K": 1.1e-05}}, "undoped_carriers_of_each_sign_per_cm3": {"900 K": 2900000000000000.0}, "fermi_level_above_the_conduction_band_bottom_eV": {"300 K": [-0.07, -0.01, 0.08, 0.28], "600 K": [-0.22, -0.09, 0.04, 0.27], "900 K": [-0.39, -0.21, -0.02, 0.26]}, "conductivity_mass_in_electron_masses": {"300 K": [0.3, 0.3, 0.32, 0.41], "600 K": [0.34, 0.34, 0.35, 0.42], "900 K": [0.37, 0.37, 0.38, 0.44]}, "seebeck_mass_in_electron_masses": {"300 K": [0.87, 0.89, 1.1, 1.4], "600 K": [1.1, 1.1, 1.2, 1.3], "900 K": [1.2, 1.2, 1.2, 1.1]}, "highest_power_factor_over_relaxation_time_1e10_W_per_m_K2_s": {"300 K": 17, "600 K": 48, "900 K": 74}, "doping_at_that_power_factor_per_cm3": {"300 K": 3e+20, "600 K": 4e+20, "900 K": 4e+20}, "seebeck_coefficient_at_that_power_factor_microvolt_per_K": {"300 K": -83, "600 K": -131, "900 K": -158}, "with_a_coefficient_of_at_least_100_microvolt_per_K": {"highest_power_factor_over_relaxation_time_1e10_W_per_m_K2_s": {"300 K": 16}, "doping_at_that_power_factor_per_cm3": {"300 K": 2e+20}, "seebeck_coefficient_at_that_power_factor_microvolt_per_K": {"300 K": -101}}, "gap_of_these_bands_eV": 1.82}, "structure": {"cell": {"a": 8.57, "b": 4.107, "c": 13.242}, "sites": [["La", "2a", 0, 0, 0], ["La", "2b", 0.5, 0, 0.0174], ["La", "4c", 0.2368, 0, 0.6844], ["O", "2a", 0, 0, 0.5864], ["O", "2b", 0.5, 0, 0.6148], ["O", "4c", 0.2439, 0, 0.0892], ["Se", "2a", 0, 0, 0.3105], ["Se", "4c", 0.3549, 0, 0.3568]], "relaxed_in": "r²SCAN", "starting_structure": "a measured one from the Crystallography Open Database"}, "ground_state": {"method": "r²SCAN", "program": "dft", "energy_above_hull_meV_per_atom": 0, "magnetic_order": "none"}, "notes_on_the_results": {"notes": ["The bands have a gap of 1.82 eV, against a gap of 1.83 eV without spin–orbit coupling. r²SCAN puts empty f bands too low and filled ones too high, so these results would be unreliable if the narrow f bands of La lay near a band edge, which this calculation doesn't tell.", "Within 0.3 eV of their bottom, the conduction bands have minima at the zone-boundary point k = (0.5, 0, 0) (one valley). Here k is in the reciprocal axes of the conventional cell. Valleys with a barrier of under 15 meV between them count as one. Where two bands cross, the interpolation can make the crossing look like a valley.", "The sums count the calculated bands' states within 1.2 eV of the band edges, with BoltzTraP2's limit on the Fermi function's argument (fd._FD_XMAX) set to 60. For the second set, our script finds the mean squared velocity at each energy in bins of 0.005 meV, on up to eight randomly shifted k-meshes.", "BoltzTraP2 interpolated the bands from 3,533 k-points that symmetry leaves distinct, and misses further points near the edges by about 1 meV. The crystal's lattice planes lie up to 8.6 Å apart, so each k-point near a band edge was put on a line of 12 across the zone, at right angles to those planes. As a check, the sums were repeated with lines of half as many, and with a Fourier series that is smoother from one line to the next, each time with other random shifts. That changes the given tables of Seebeck coefficients and conductivities by 4% or less, with a coefficient's size taken as at least 86 μV/K and at most 500. Any that it changes by over 5%, or doesn't give, is null, as is an axis's coefficient wherever its conductivity is. So is any mass or power factor that rests on one, or itself changes by over 10%, or whose best doping isn't settled.", "The undoped values hang on the gap, and the coefficient above all on the assumption that electrons and holes have the same relaxation time. At 900 K they hold only for a perfect crystal, since a real one's defects can outnumber so few carriers. At 300 and 600 K so few carriers cross the gap that they aren't given.", "The values without an axis are for grains of all orientations side by side. It can conduct under 5% as well along b and along c as it does at best, so the coefficient there is of little use.", "The highest power factor is sought among the dopings of 10¹⁷ to 10²¹ per cm³ that give the coefficient the carriers' own sign, and leave the Fermi level within 0.5 eV of the gap. At 300 K its coefficient is under 100 μV/K in size, so the carriers' own conduction of heat would leave a poor thermoelectric."]}, "run_times": {"this_property": ["r²SCAN+SOC single point with band energies, 16 runs (11 atoms, 48 k-points): from 38 s (bands at 40 k-points) to 5.5 min (bands at 240 k-points) on 16 vCPUs, summing to 58 min.", "BoltzTraP2, band interpolation and Boltzmann transport, 3 runs (11 atoms, 14 bands): from 88 s (2,663 irreducible k-points) to 2.4 min (3,533 irreducible k-points) on 4 vCPUs (AMD EPYC), summing to 5.4 min.", "BoltzTraP2, band interpolation and search for valleys (11 atoms, 14 bands, 669 irreducible k-points): 14 s on 4 vCPUs (Intel Xeon).", "Together these used 16 vCPU-hours."]}}